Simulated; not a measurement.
{"formula": "Sc2TiNiCu2Al3", "space_group": "Amm2", "property": "electric field gradients and quadrupole couplings", "method": {"name": "r²SCAN", "program": "our DFT code", "known_error": "In our tests on 74 crystals, 83 quadrupole couplings of various elements lay typically 10% from the measured ones, and within 25% four times in five, though small ones can be far off."}, "notes": ["The gradients are for atoms at rest. Vzz is the tensor's principal value of largest size. A coupling is the size of eQVzz/h, for the isotope's tabulated quadrupole moment Q (Stone, IAEA, INDC(NDS)-0833, 2021). A site's number counts its element's sites in the structure's order.", "The gradient at Ni is less sure than the known error says. In our repeats of gradients over 0.3 × 10²¹ V/m² that passed our other checks, our DFT code's and VASP's sizes differed by over a quarter at 17 of 48 sites of Ni and 12 of 44 of Ir, against 4% of all others."], "caution": "Some of these results are doubtful; see the notes after them.", "structure": {"cell": {"a": 3.392, "b": 11.99, "c": 6.885}, "sites": [["Sc", "4d", 0, 0.2024, 0], ["Ti", "2a", 0, 0, 0.3973], ["Ni", "2a", 0, 0, 0.7948], ["Cu", "4e", 0.5, 0.1617, 0.3001], ["Al", "2b", 0.5, 0, 0.0545], ["Al", "4e", 0.5, 0.1218, 0.6668]], "relaxed_in": "r²SCAN", "starting_structure": "a calculated one from the Open Quantum Materials Database"}, "values": {"sites": {"Sc": {"Vzz_1e21_V_per_m2": 0.89, "asymmetry": 0.83, "isotope": "45Sc", "quadrupole_coupling_size_MHz": 4.71, "highest_NQR_line_MHz": 0.935}, "Ti": {"Vzz_1e21_V_per_m2": -0.83, "asymmetry": 0.85, "isotope": "49Ti", "quadrupole_coupling_size_MHz": 4.95, "highest_NQR_line_MHz": 0.98}, "Ni": {"Vzz_1e21_V_per_m2": 3.06, "asymmetry": 0.12, "isotope": "61Ni", "quadrupole_coupling_size_MHz": 12.0, "highest_NQR_line_MHz": 6.0}, "Cu": {"Vzz_1e21_V_per_m2": 3.49, "asymmetry": 0.18, "Vzz_axis": "along a", "isotope": "63Cu", "quadrupole_coupling_size_MHz": 18.6, "highest_NQR_line_MHz": 9.34}, "Al1": {"Vzz_1e21_V_per_m2": 1.1, "asymmetry": 0.01, "isotope": "27Al", "quadrupole_coupling_size_MHz": 3.9, "highest_NQR_line_MHz": 1.17}, "Al2": {"Vzz_1e21_V_per_m2": 0.54, "asymmetry": 0.9, "isotope": "27Al", "quadrupole_coupling_size_MHz": 1.91, "highest_NQR_line_MHz": 0.512}}}, "ground_state": {"method": "r²SCAN", "program": "our DFT code", "energy_above_hull_meV_per_atom": 22, "magnetic_order": "none"}, "notes_on_the_results": {"notes": ["By Löwdin's projections, Cu's d orbitals hold 9.64 electrons, and dxy + dx²−y² − (dxz + dyz)/2 − dz² is −0.02, with z along the axis of Vzz. These counts move charge from anions to cations, so they compare only between sites with like neighbours, and to about 0.03 electron. A positive imbalance makes Vzz more positive, but uneven p orbitals, which aren't counted, often outweigh it.", "At Sc, Ti, Ni, Al1 and Al2, a coarser mesh of k-points may change the gradient by up to a quarter, or by 0.04 × 10²¹ V/m² where it is small.", "Where the asymmetry is near 1, Vzz's sign and axis say little."]}, "run_times": {"this_property": ["Our DFT code, r²SCAN single point with electric field gradients, 2 runs (9 atoms): 19 s (1,344 k-points) and 35 s (2,880 k-points) on 16 vCPUs (AMD EPYC).", "Our DFT code, r²SCAN single point (9 atoms, 600 k-points): 51 s on 4 vCPUs (AMD EPYC).", "Together these used 18 vCPU-minutes."]}}